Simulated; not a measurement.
{"material": "amorphous SiO₂/largely crystalline HfO₂ with an oxide layer of 75% Mo and 25% Dy", "family": "dipole layers between amorphous silica and largely crystalline hafnia", "design": {"dopant": "Mo", "codopant": "Dy", "share": 25}, "added_cations_1e14_per_cm2": {"Dy": 1.81, "Mo": 5.44}, "method": "Learned potentials made this structure. NEP89 quenched the two films, and PET-MAD relaxed them, and then, with every mass set to 25 u, melted the middle of the stack at 5000 K, held it at 3200 K for 4.5 ps, cooled it to 1400 K in 9 ps and then to 100 K, and relaxed it. r²SCAN in our DFT code at 500 eV (PAW, Γ point, dipole correction) then relaxed it for up to 12 steps, towards 0.12 eV/Å. Atoms tagged 0 stayed where the potentials put them, and those tagged 2 moved as one body. The undoped stacks' and crystalline oxides' values were calculated beforehand in our DFT code, with the same PAW files. A threshold shift is the vacuum step of a blank, which is the same stack with a layer of HfO₂, less this stack's. The learned potential is poor for open 4f shells, so it melted Y in place of Dy, and only the DFT relaxation tells the two apart. There Dy is trivalent, with its 4f electrons held in the core, so their levels are left out of the gap.", "check_against_measurements": "This method missed its check: for six elements, differences between mean shifts were 0.32 V off, where 0.25 was allowed and predicting no change gives 0.44. That supports a large change's direction, and not its size. The other quantities are unchecked. Measured with Dy alone, in other stacks: about −0.25 V from a 1 nm cap, of which an unknown share reached the interface (Van Elshocht et al., Journal of Vacuum Science and Technology B 27, 209, 2009). No measured shift was compared for Mo.", "limits": "There is no silicon channel, gate metal or fixed charge, and the layer was put at the interface by hand. The potentials have no explicit long-range electrostatics. PET-MAD's energies favour large dipoles more than r²SCAN's do, so it probably exaggerates differences between layers. The slab's free faces can set its gap. The melt's height is fixed by an assumed volume for each oxide, which the added thickness mostly repeats.", "note": "This is one small glass. Its step scatters from glass to glass by 0.6 to 1.2 V, depending on the layer, so only the mean of many is a prediction. A state's shares are as our DFT code divides it among the atoms, and another division would give other shares.", "caution": "Some of these results are doubtful; see the notes after them.", "zero_of_the_shifts": "The blank only adds HfO₂ to HfO₂, which should shift nothing, yet its vacuum step lies 0.26 ± 0.05 V from that of the stack with no layer, for an unknown cause. So the zero of these shifts is unsure by about that much, and those from the blank were mostly more negative than the measured ones. This layer's mean shift is negative from the blank and positive from the stack with no layer, so the calculation doesn't show which way it moves a threshold.", "threshold_shift_of_all_cells_V": {"mean": -0.153, "standard_error": 0.077, "cells": 123, "mean_from_the_stack_with_no_layer": 0.105}, "r2SCAN": {"vacuum_step_hafnia_less_silica_eV": -0.512, "slab_gap_eV": 2.17, "highest_filled_state_shares": {"O": 0.95, "Si": 0.0, "Hf": 0.05, "Dy": 0.0, "Mo": 0.0}, "lowest_empty_state_shares": {"O": 0.38, "Si": 0.02, "Hf": 0.0, "Dy": 0.01, "Mo": 0.59}, "threshold_shift_V": -1.313, "largest_force_left_eV_per_angstrom": 0.101, "dopants": {"Dy": {"effective_coordination_number": 5.12, "oxygen_bond_angstrom": 2.223, "share_of_its_oxygens_on_Si": 0.09, "share_of_its_oxygens_on_Hf": 0.55}, "Mo": {"effective_coordination_number": 3.8, "oxygen_bond_angstrom": 1.773, "share_of_its_oxygens_on_Si": 0.25, "share_of_its_oxygens_on_Hf": 0.29}}, "Si_O_Si_bridges": 44, "oxygens_on_one_Si": 8, "O_O_bonds": 0}, "structure_from_the_learned_potentials": {"cell_angstrom": [10.5, 10.5, 30.0], "elements": "O Si O O O O O O Si Si O O O Si O O O Si O O Si O O O Si Si O Si Si Si Si O O O O O O Si Si O Si O Si O O O O O Si Si O O O Si O O O Si O O Si O Si O O Si Si O O O O O Hf O O O Hf O O O O O O O O O Hf O Hf O O O O O O O Hf O O O O O Hf O Hf O O O Hf O Hf Hf Hf O O O Hf O Hf Hf O O O Hf Hf O Hf O Hf O O Hf O O O Hf O Hf Hf Hf O Hf O O Dy O O Mo O O Mo Mo O O O O O O Dy O Mo O O O O Mo Mo O O O O O O", "tags": "11000011000111110101000110110001100010001001010111000100100101010110100021211122221122221212212211122111121222221212111121122122212211111212211111111111111111111111111111111", "positions_angstrom": [[9.701, 4.117, 12.013], [0.715, 1.306, 9.167], [7.84, 9.416, 5.55], [8.157, 5.403, 7.339], [1.144, 0.239, 5.796], [3.814, 4.537, 5.537], [6.912, 0.94, 9.486], [5.43, 3.028, 10.194], [5.002, 1.686, 6.072], [2.759, 5.348, 6.499], [5.724, 2.92, 5.326], [4.534, 0.065, 9.876], [5.31, 9.358, 12.853], [4.891, 8.694, 14.326], [7.27, 4.884, 11.304], [5.631, 7.205, 14.322], [7.448, 3.324, 8.847], [8.568, 5.3, 12.208], [1.737, 1.59, 7.918], [0.139, 4.711, 15.598], [8.158, 5.497, 5.711], [0.932, 2.723, 5.598], [3.029, 6.828, 5.918], [9.389, 4.926, 9.632], [0.167, 7.127, 10.92], [9.995, 9.21, 8.602], [9.956, 8.196, 9.875], [0.024, 4.249, 10.593], [6.322, 9.556, 6.116], [4.019, 7.942, 6.534], [8.679, 4.283, 8.389], [5.184, 5.587, 9.936], [9.426, 6.646, 11.847], [1.177, 5.092, 6.398], [6.14, 9.698, 7.733], [0.122, 8.522, 5.553], [4.627, 4.705, 15.372], [4.744, 5.787, 8.396], [5.435, 4.437, 5.78], [9.903, 0.354, 8.651], [5.726, 4.446, 11.007], [5.652, 0.36, 5.455], [0.051, 3.935, 6.176], [4.866, 1.575, 12.566], [9.838, 3.474, 7.571], [7.695, 0.055, 12.501], [8.956, 8.503, 7.589], [1.517, 0.172, 10.067], [1.277, 9.829, 11.456], [6.242, 2.312, 8.969], [4.578, 7.365, 7.97], [5.369, 8.294, 5.702], [9.338, 4.465, 5.222], [7.214, 7.067, 14.02], [8.583, 6.984, 5.311], [2.973, 9.179, 6.443], [0.394, 2.732, 10.0], [1.333, 9.26, 6.4], [5.412, 1.902, 7.617], [6.586, 9.087, 10.479], [9.041, 8.372, 5.967], [5.398, 2.222, 15.237], [1.845, 1.586, 6.299], [7.892, 7.75, 15.362], [5.596, 4.886, 7.343], [6.754, 9.281, 12.098], [6.031, 10.096, 9.321], [3.397, 1.702, 5.889], [1.268, 8.197, 11.542], [3.217, 5.222, 8.082], [0.969, 8.95, 7.957], [6.674, 5.241, 5.082], [6.417, 7.699, 24.492], [3.164, 9.868, 17.256], [10.373, 5.961, 24.865], [1.664, 7.805, 19.217], [8.115, 5.933, 19.538], [9.278, 4.073, 19.343], [2.315, 9.457, 24.912], [5.12, 9.448, 24.862], [2.633, 4.201, 23.088], [10.414, 4.212, 22.902], [4.02, 9.468, 21.243], [6.528, 5.882, 20.98], [2.315, 5.951, 24.906], [7.889, 0.702, 23.101], [6.415, 0.7, 24.488], [7.561, 9.453, 24.918], [0.111, 4.087, 20.855], [10.42, 0.704, 22.905], [9.432, 7.672, 19.392], [10.365, 2.464, 24.856], [2.639, 0.702, 23.097], [9.264, 5.934, 21.259], [5.17, 7.694, 22.904], [7.892, 7.706, 23.108], [8.175, 9.292, 19.484], [1.227, 0.817, 15.968], [9.161, 9.268, 17.294], [5.163, 4.198, 22.896], [2.309, 2.456, 24.907], [4.479, 0.314, 19.112], [5.269, 0.8, 20.873], [9.29, 9.438, 21.228], [2.856, 9.432, 19.472], [10.422, 7.718, 22.912], [2.945, 2.974, 14.064], [7.886, 4.208, 23.095], [3.753, 5.951, 23.379], [7.556, 2.453, 24.907], [9.004, 5.956, 23.392], [1.166, 4.205, 24.485], [2.81, 6.082, 19.48], [5.168, 0.695, 22.901], [1.322, 9.584, 20.938], [5.118, 5.944, 24.857], [5.524, 7.716, 20.742], [9.195, 2.421, 21.274], [0.29, 7.744, 20.811], [5.003, 0.426, 17.148], [5.114, 2.452, 24.854], [6.951, 7.608, 19.239], [7.513, 8.012, 12.74], [1.171, 7.706, 24.495], [1.166, 0.705, 24.49], [3.998, 5.932, 21.23], [3.755, 9.452, 23.384], [7.561, 5.95, 24.916], [8.999, 2.457, 23.382], [4.143, 7.7, 19.278], [10.371, 9.464, 24.876], [3.75, 2.452, 23.378], [4.118, 2.472, 21.27], [0.633, 7.362, 16.276], [6.754, 9.816, 17.752], [7.934, 2.531, 19.334], [1.461, 5.339, 18.078], [6.411, 4.201, 24.484], [0.104, 0.797, 20.738], [9.008, 9.457, 23.396], [2.64, 7.704, 23.1], [5.291, 4.231, 20.713], [1.192, 2.471, 20.699], [1.299, 5.812, 20.814], [1.699, 9.127, 15.673], [2.577, 10.353, 12.303], [8.063, 0.191, 15.206], [4.568, 3.409, 14.15], [0.949, 5.661, 10.635], [6.559, 2.397, 20.726], [9.346, 0.24, 13.452], [1.851, 1.525, 17.435], [7.9, 5.635, 13.686], [10.303, 9.585, 14.385], [0.857, 2.847, 17.696], [6.423, 1.915, 17.888], [5.585, 9.574, 15.557], [6.581, 9.633, 20.726], [5.27, 3.713, 17.317], [3.329, 8.589, 14.495], [3.777, 0.987, 11.378], [5.027, 4.306, 12.467], [2.92, 2.352, 10.92], [4.11, 4.519, 19.035], [8.999, 0.748, 19.287], [7.775, 9.359, 16.278], [0.123, 5.774, 16.906], [10.349, 10.441, 11.908], [3.624, 2.092, 17.217], [6.749, 4.338, 18.952], [8.929, 5.877, 17.524], [1.421, 0.478, 18.907], [9.722, 1.819, 13.832]]}, "structure_after_r2SCAN": {"cell_angstrom": [10.5, 10.5, 30.0], "elements": "O Si O O O O O O Si Si O O O Si O O O Si O O Si O O O Si Si O Si Si Si Si O O O O O O Si Si O Si O Si O O O O O Si Si O O O Si O O O Si O O Si O Si O O Si Si O O O O O Hf O O O Hf O O O O O O O O O Hf O Hf O O O O O O O Hf O O O O O Hf O Hf O O O Hf O Hf Hf Hf O O O Hf O Hf Hf O O O Hf Hf O Hf O Hf O O Hf O O O Hf O Hf Hf Hf O Hf O O Dy O O Mo O O Mo Mo O O O O O O Dy O Mo O O O O Mo Mo O O O O O O", "tags": "11000011000111110101000110110001100010001001010111000100100101010110100021211122221122221212212211122111121222221212111121122122212211111212211111111111111111111111111111111", "positions_angstrom": [[9.669, 4.093, 11.991], [0.712, 1.309, 9.169], [7.84, 9.416, 5.55], [8.157, 5.403, 7.339], [1.144, 0.239, 5.796], [3.814, 4.537, 5.537], [6.886, 0.915, 9.496], [5.404, 3.013, 10.14], [5.002, 1.686, 6.072], [2.759, 5.348, 6.499], [5.724, 2.92, 5.326], [4.505, 0.006, 9.871], [5.154, 9.256, 12.673], [4.691, 8.543, 14.123], [7.25, 4.835, 11.226], [5.426, 7.054, 14.064], [7.448, 3.324, 8.847], [8.519, 5.259, 12.164], [1.737, 1.59, 7.918], [-0.018, 4.556, 15.269], [8.158, 5.497, 5.711], [0.932, 2.723, 5.598], [3.029, 6.828, 5.918], [9.404, 4.933, 9.616], [0.122, 7.129, 10.948], [9.995, 9.21, 8.602], [9.948, 8.185, 9.864], [0.019, 4.253, 10.597], [6.322, 9.556, 6.116], [4.019, 7.942, 6.534], [8.679, 4.283, 8.389], [5.157, 5.579, 9.936], [9.352, 6.628, 11.822], [1.177, 5.092, 6.398], [6.14, 9.698, 7.733], [0.122, 8.522, 5.553], [4.714, 4.504, 15.203], [4.744, 5.787, 8.396], [5.435, 4.437, 5.78], [9.903, 0.354, 8.651], [5.702, 4.409, 10.967], [5.652, 0.36, 5.455], [0.051, 3.935, 6.176], [4.826, 1.5, 12.52], [9.838, 3.474, 7.571], [7.547, 0.018, 12.358], [8.956, 8.503, 7.589], [1.505, 0.159, 10.067], [1.163, 9.863, 11.474], [6.25, 2.296, 8.959], [4.578, 7.365, 7.97], [5.369, 8.294, 5.702], [9.338, 4.465, 5.222], [7.03, 6.947, 13.93], [8.583, 6.984, 5.311], [2.973, 9.179, 6.443], [0.408, 2.742, 9.996], [1.333, 9.26, 6.4], [5.412, 1.902, 7.617], [6.558, 8.993, 10.396], [9.041, 8.372, 5.967], [5.079, 1.914, 15.168], [1.845, 1.586, 6.299], [7.604, 7.52, 15.349], [5.596, 4.886, 7.343], [6.646, 9.202, 12.02], [6.009, 10.07, 9.312], [3.397, 1.702, 5.889], [1.166, 8.231, 11.605], [3.217, 5.222, 8.082], [0.969, 8.95, 7.957], [6.674, 5.241, 5.082], [6.236, 7.469, 24.266], [2.96, 9.693, 17.038], [10.192, 5.73, 24.64], [1.484, 7.588, 18.997], [7.955, 5.713, 19.312], [9.103, 3.849, 19.14], [2.134, 9.226, 24.687], [4.939, 9.218, 24.636], [2.452, 3.971, 22.863], [10.233, 3.982, 22.677], [3.833, 9.236, 21.013], [6.361, 5.661, 20.753], [2.134, 5.721, 24.681], [7.708, 0.472, 22.876], [6.234, 0.47, 24.263], [7.38, 9.223, 24.693], [-0.064, 3.843, 20.641], [10.239, 0.473, 22.68], [9.254, 7.464, 19.162], [10.184, 2.234, 24.631], [2.458, 0.471, 22.872], [9.099, 5.723, 21.028], [4.989, 7.463, 22.678], [7.711, 7.476, 22.882], [7.986, 9.073, 19.292], [1.096, 0.69, 15.74], [8.991, 9.119, 17.101], [4.982, 3.968, 22.67], [2.128, 2.226, 24.682], [4.29, 0.095, 18.895], [5.083, 0.58, 20.652], [9.11, 9.207, 21.01], [2.67, 9.214, 19.249], [10.241, 7.487, 22.687], [2.825, 2.984, 13.904], [7.705, 3.977, 22.87], [3.572, 5.72, 23.153], [7.375, 2.223, 24.682], [8.823, 5.726, 23.166], [0.984, 3.975, 24.26], [2.648, 5.871, 19.228], [4.988, 0.465, 22.675], [1.138, 9.358, 20.713], [4.937, 5.714, 24.632], [5.336, 7.489, 20.516], [9.009, 2.19, 21.046], [0.106, 7.507, 20.581], [4.792, 0.271, 16.924], [4.933, 2.221, 24.629], [6.774, 7.384, 19.013], [7.418, 7.984, 12.738], [0.99, 7.476, 24.27], [0.985, 0.475, 24.265], [3.822, 5.728, 21.0], [3.574, 9.222, 23.159], [7.38, 5.719, 24.691], [8.818, 2.226, 23.157], [3.97, 7.488, 19.032], [10.19, 9.234, 24.651], [3.569, 2.222, 23.152], [3.939, 2.25, 21.042], [0.417, 7.206, 15.953], [6.529, 9.614, 17.57], [7.77, 2.31, 19.135], [1.437, 5.189, 17.68], [6.23, 3.97, 24.258], [-0.081, 0.559, 20.524], [8.827, 9.226, 23.171], [2.459, 7.474, 22.875], [5.12, 4.009, 20.514], [1.012, 2.226, 20.49], [1.116, 5.552, 20.512], [1.517, 8.984, 15.474], [2.452, 10.402, 12.334], [7.813, -0.01, 14.995], [4.484, 3.204, 14.015], [0.929, 5.671, 10.675], [6.378, 2.169, 20.509], [9.156, 0.19, 13.376], [1.635, 1.362, 17.263], [7.789, 5.552, 13.606], [10.112, 9.488, 14.237], [0.626, 2.686, 17.513], [6.236, 1.691, 17.694], [5.366, 9.393, 15.366], [6.392, 9.409, 20.512], [5.11, 3.506, 17.169], [3.128, 8.433, 14.259], [3.71, 0.908, 11.351], [5.011, 4.197, 12.412], [2.924, 2.292, 10.835], [3.948, 4.301, 18.841], [8.8, 0.516, 19.074], [7.569, 9.192, 16.137], [0.012, 5.594, 16.601], [10.233, 10.511, 11.829], [3.399, 1.934, 17.134], [6.59, 4.114, 18.74], [8.862, 5.63, 17.316], [1.195, 0.257, 18.679], [9.495, 1.75, 13.858]]}, "notes_on_the_results": {"known_limit": "Where our DFT code holds a lanthanide's 4f shell in the core, it uses pslibrary's PAW files with an added f projector. That projector was set by agreement with VASP, so a repeat in VASP isn't wholly independent. "}, "run_times": ["melt and quench of 2 cells with the learned potential PET-MAD, 64 runs (173 atoms): 3,286 to 8,444 s each on 4 vCPUs (AMD EPYC, Intel Xeon).", "r²SCAN relaxation in our DFT code, 126 runs (173 atoms): 131 to 970 s each on 16 vCPUs (AMD EPYC, Intel Xeon).", "HSE06 single point in our DFT code, 4 runs (173 atoms): 811 to 1,374 s each on 16 vCPUs (AMD EPYC, Intel Xeon)."]}